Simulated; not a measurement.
{"formula": "GdPuH2I4", "space_group": "P-6m2", "property": "Mössbauer parameters", "of": {"nucleus": "155Gd"}, "method": {"name": "r²SCAN+rVV10", "program": "dft", "known_error": "In our tests its isomer shifts missed 17 measured ones by 0.02 mm/s on average, of a range of 0.7."}, "notes": ["The parameters are for atoms at rest. Velocities are for the γ ray of 86.5 keV. The coupling is eQVzz, for the ground level's tabulated quadrupole moment Q of +1270 mb (Stone, IAEA, INDC(NDS)-0833, 2021).", "The isomer shift is against a source in SmPd₃, from the density at the nucleus by a straight line that is fitted to the measured shifts of 17 sites. Thirteen of those sites are in closely related silicides, and none is in an oxide. In our tests on three metals, Vzz was 0.4 to 1.6 times the measured one.", "Spin–orbit coupling is left out, which can move the gradients at and beside Gd, Pu and I. In our tests it moved some heavy elements' by next to nothing, and Bi's in Bi₂Se₃ by over half.", "The gradients are those of the magnetic state, whose order, uneven filling of the orbitals or slight distortion can give a site a gradient or an asymmetry that the structure's symmetry forbids.", "The remaining notes are on the crystal's structure and ground state.", "A partly filled 5f shell has several states in r²SCAN, and a calculation can end in one that is up to 0.1 eV per atom above the lowest, with another gap and another ranking of the magnetic orders.", "r²SCAN puts the filled 5f levels of plutonium too high and the empty ones too low, so the real gap may be much wider than r²SCAN's, as it was by 1.5 to 2 eV in our tests of three dioxides. Spin–orbit coupling, which is left out, splits the 5f bands of plutonium, and may change the band gap markedly.", "r²SCAN+rVV10 can choose the wrong magnetic order, or give one to a crystal that really has none."], "caution": "The crystal's structure or ground state is in some doubt; see the notes after the results.", "structure": {"cell": {"a": 4.045, "c": 15.452}, "sites": [["Gd", "1a", 0, 0, 0], ["Pu", "1b", 0, 0, 0.5], ["H", "1c", "1/3", "2/3", 0], ["H", "1f", "2/3", "1/3", 0.5], ["I", "2h", "1/3", "2/3", 0.3604], ["I", "2i", "2/3", "1/3", 0.1368]], "relaxed_in": "r²SCAN+rVV10", "starting_structure": "a calculated one from the Open Quantum Materials Database"}, "values": {"sites": {"Gd": {"isomer_shift_mm_per_s": 0.64, "quadrupole_coupling_mm_per_s": 2.67, "Vzz_1e21_V_per_m2": 6.08, "asymmetry": 0.04, "Vzz_axis": "along c"}}}, "ground_state": {"method": "r²SCAN+rVV10", "program": "dft", "energy_above_hull_meV_per_atom": 0, "magnetic_order": "antiferromagnetic"}, "notes_on_the_results": {"notes": ["No hyperfine field is given, since in our tests at Eu and Gd its contact part was 3 to 8 times the whole measured field.", "The remaining notes are on the crystal's structure and ground state.", "The ground state's moments on plutonium are the spins alone, without the orbital moments that spin–orbit coupling brings. The real moments on plutonium, and their order, may be quite different, or they may vanish.", "In its magnetic order, a distortion shifts atoms by up to 0.01 Å, which is averaged out in the structure that is given."]}, "run_times": {"this_property": ["r²SCAN+rVV10 single point with electric field gradients, 2 runs (16 atoms, 216 k-points, spin-polarised): 3.7 to 5.0 min each on 16 vCPUs."]}}